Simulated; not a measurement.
{"formula": "BiFeO3", "space_group": "R3c", "property": "the elastic constants, and the bulk, shear and Young's moduli", "method": {"name": "small strains, starting from the crystal as relaxed in revPBE+D3", "program": "our DFT code", "run_in": "revPBE+D3", "as_run": ["Our DFT code strained the relaxed crystal, in revPBE+D3."], "by_quantity": ["bulk modulus: revPBE+D3, Hill's mean"], "in_general": "The cell is strained slightly along each independent direction, its atoms are relaxed, and the elastic constants are read from the stresses, in the ground state's own method and magnetic order. The moduli are Hill's means for a dense polycrystal at 0 K. They say how a perfect crystal gives at first, and nothing of when it yields or breaks. Our DFT code, VASP or ABINIT gives the forces and stresses, and our own scripts fit the constants to them. Outside our DFT code they also relax the atoms, and they correct VASP's stress for its cutoff."}, "notes": ["Our DFT code strained the relaxed crystal, in revPBE+D3."], "caution": "Some of these results are doubtful; see the notes after them.", "values": {"bulk_modulus_in_GPa": 109, "shear_modulus_in_GPa": 38, "Young's_modulus_in_GPa": 103}, "structure": {"cell": {"a": 5.592, "c": 13.772}, "sites": [["Bi", "6a", 0, 0, 0], ["Fe", "6a", 0, 0, 0.2266], ["O", "18b", 0.1003, 0.3498, 0.2899]], "relaxed_in": "revPBE+D3", "starting_structure": "a measured one from the Crystallography Open Database"}, "notes_on_the_results": {"notes": ["Elastic constants in GPa (atoms relaxed under strains of about 1%, x along a and y in the plane of a and b): C₁₁ = 212, C₁₂ = 124, C₁₃ = 54.9, C₃₃ = 138, C₄₄ = 36.6, C₁₄ = 21.8.", "A polycrystal, by Hill's mean: bulk modulus 109 GPa, shear modulus 38.4 GPa, Young's modulus 103 GPa, Poisson's ratio 0.34. The crystal is so anisotropic that the mean is only a rough guide, since Reuss's and Voigt's bounds put the shear modulus between 31.4 and 45.3 GPa."]}, "run_times": {"this_calculation": ["Our DFT code, revPBE+D3 relaxation in a fixed cell for the elastic constants, 5 runs (10 atoms, 196 k-points, spin-polarised): from 7 s (1 step) to 53 s (6 steps) on 16 vCPUs, summing to 3.0 min."]}}